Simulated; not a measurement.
{"formula": "Ca2SiO4", "space_group": "I4/mmm", "property": "Bader charges", "method": {"name": "r²SCAN, with Bader's analysis of the density", "program": "our DFT code", "known_error": "In our tests on over 100 crystals, our DFT code's and VASP's mean charges of an element differed by 0.01 e in the median, and by about 0.3 e at most, in perchlorates, where our DFT code's match a calculation with all the electrons."}, "notes": ["Sites are numbered by element in the order of the structure's list, and are given only where an element's atoms differ by 0.05 e or more.", "A Bader charge is not an oxidation state: in a salt it's usually smaller, and in an alloy it also counts how the atoms share the space.", "Our own script averages the atoms' charges, and gives any maximum of the density on a bond between two like atoms of a non-metal or metalloid to those atoms.", "The remaining notes are on the crystal's structure and ground state.", "The gap in r²SCAN is typically 20 to 30% too narrow, by our tests."], "values": {"mean_charges_e": {"Ca": 1.57, "Si": 3.34, "O": -1.62}, "charges_of_unlike_sites_e": {"O1": -1.65, "O2": -1.59}, "mean_basin_volumes_Å3": {"Ca": 11.0, "Si": 2.5, "O": 12.4}}, "structure": {"cell": {"a": 3.567, "c": 11.638}, "sites": [["Ca", "4e", 0, 0, 0.3538], ["Si", "2a", 0, 0, 0], ["O", "4c", 0, 0.5, 0], ["O", "4e", 0, 0, 0.1553]], "relaxed_in": "r²SCAN", "starting_structure": "a calculated one from the Materials Project"}, "ground_state": {"method": "r²SCAN", "program": "our DFT code", "energy_above_hull_meV_per_atom": 153, "magnetic_order": "none"}, "notes_on_the_results": {"notes": ["The remaining notes are on the crystal's structure and ground state.", "The crystal lies 153 meV per atom above another structure of this formula, a measured one (COD 9014595) in space group Pnma."]}, "run_times": {"this_property": ["Our DFT code, r²SCAN single point with Bader charges (7 atoms, 512 k-points): 11 s on 4 vCPUs (AMD EPYC)."]}}